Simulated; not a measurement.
{"formula": "MgWO4", "space_group": "P2/c", "property": "point defect", "of": {"defect": "W on Mg's site"}, "method": {"name": "HSE06 supercell at one k-point, with the atoms held where r²SCAN left them after a search in PBEsol, and corrected for its size", "program": "VASP 6.6.1, with our DFT code for the band gap and the permittivities, and pydefect 0.10.1 for the correction", "known_error": "This sort of defect wasn't checked systematically, but donors' levels deeper than 0.1 eV were 0.3 eV from measured ones on average, and anion vacancies' 0.5 eV."}, "notes": ["Charges from +4 to −2 were calculated, in a supercell of 96 atoms whose images lie 11.0 Å apart. There, at one mean-value k-point, away from Γ, VASP relaxed 26 defect structures with PBEsol, and then, with r²SCAN, the best at each charge that the defect held. A relaxation stops, often at its first step in the second functional, once it is predicted to gain under 4 meV more in the first or 8 meV in the second, and that gain is counted. One that runs out of steps may have up to 50 meV left. The size correction (after Kumagai and Oba) uses a static permittivity of 10.9 to 18.2 by axis.", "Each charge's spin was chosen in PBEsol, at a k-point that splits degenerate levels, so a higher one may be the true one. Only the nearest neighbours are listed, so longer bonds may be left out.", "In such a compound of W, HSE06's gap may be too wide as well as too narrow, and the levels' depths err with it.", "The remaining notes are on the crystal's structure and ground state.", "In a wide-gap oxide of Ti, V, Nb, Ta, Mo or W, the gap in r²SCAN is typically 0 to 15% below the measured edge of absorption, by our tests."], "caution": "Some of these results are doubtful; see the notes after them.", "values": {"host_band_gap_eV": 4.85, "stable_charges": null, "transition_levels": [{"charges": "+4/+3", "above_valence_band_eV": null, "below_conduction_band_eV": null}, {"charges": "+3/+2", "above_valence_band_eV": null, "below_conduction_band_eV": null}, {"charges": "+2/+1", "above_valence_band_eV": null, "below_conduction_band_eV": null}]}, "structure": {"cell": {"a": 4.685, "b": 5.687, "c": 4.923, "beta": 90.5}, "sites": [["Mg", "2e", 0, 0.1713, 0.25], ["W", "2f", 0.5, 0.6827, 0.25], ["O", "4g", 0.243, 0.1229, 0.5995], ["O", "4g", 0.284, 0.3926, 0.0633]], "relaxed_in": "r²SCAN", "starting_structure": "a measured one from the Crystallography Open Database"}, "ground_state": {"method": "r²SCAN", "program": "our DFT code", "energy_above_hull_meV_per_atom": 0, "magnetic_order": "none"}, "notes_on_the_results": {"notes": ["VASP then ran HSE06 on seven of the defect's structures and on the perfect cell, with the atoms held. Those are the states that were stable in r²SCAN or might become so, and the hybrid hasn't tested any other charge. The valence-band top is the perfect cell's highest level, moved by r²SCAN's step from its k-point to the true top, and the gap of 4.8 eV is HSE06's by our DFT code. These values leave out spin–orbit coupling, which narrows the ground state's gap by 0.02 eV.", "A charge of −1 isn't counted, since its last carriers may belong to the host, and stay near the defect only in so small a cell. But it may be a real state of the defect.", "As the Fermi level rises through the gap, the defect's charge seems to go from +4 to +3, then +2, then +1, then −1. (+4/+3) isn't settled, and came out 2.23 eV above the valence-band top and 2.62 eV below the conduction-band bottom. (+3/+2) isn't settled, and came out 2.69 eV above the valence-band top and 2.15 eV below the conduction-band bottom. (+2/+1) isn't settled, and came out 3.46 eV above the valence-band top and 1.39 eV below the conduction-band bottom. (+1/−1) isn't settled, and came out 4.29 eV above the valence-band top and 0.56 eV below the conduction-band bottom. It takes more than one electron at once (negative U), and there the charge 0 lies 0.16 eV higher.", "Counting from the valence-band top, the study from r²SCAN's energies, in the same gap, has (+4/+3) at 2.44 eV; (+3/+2) at 2.82 eV; (+2/+1) at 3.46 eV; (+1/0) at 4.26 eV; (0/−2) at 4.71 eV. Not all of that study's levels are settled.", "At a charge of +4, it has 6 O at 1.84 to 2.03 Å, where Mg had 6 O at 2.05 to 2.16 Å. At a charge of +3, with one unpaired electron and 78% of the atoms' spin on one W, it has 6 O at 1.85 to 2.06 Å, where Mg had 6 O at 2.05 to 2.16 Å. At a charge of +2, with two unpaired electrons and 75% of the atoms' spin on one W, it has 6 O at 1.96 to 2.05 Å, where Mg had 6 O at 2.05 to 2.16 Å. At a charge of +1, with three unpaired electrons and 66% of the atoms' spin on one W, it has 6 O at 2.01 to 2.04 Å, where Mg had 6 O at 2.05 to 2.16 Å. At a charge of −1, with one unpaired electron and 44% of the atoms' spin on one W, it has 6 O at 2.01 to 2.09 Å, where Mg had 6 O at 2.05 to 2.16 Å.", "At a charge of −1, HSE06 leaves a force of 0.9 eV/Å, net of any in the perfect cell, on an atom, so that state might gain up to some tenths of an eV by relaxing.", "Where W has a partly filled d or f shell, its levels are less sure, since its structures and spins are r²SCAN's, and a hybrid too can misplace such a shell. At a charge of −1 the host's own atoms have taken moments in the hybrid, which the runs without spin lack. That can make it far too stable, so these levels and energies can't be trusted.", "The remaining notes are on the crystal's structure and ground state.", "Only estimates put some other structures of this formula higher, so one may still be lower. They rest partly on a stored DFT result in our DFT code's r²SCAN, and partly on a structure that a learned potential relaxed, and DFT didn't."]}, "run_times": {"this_property": ["Our DFT code, r²SCAN single point (12 atoms, 72 k-points): 5 s on 4 vCPUs (AMD EPYC).", "Our DFT code, HSE06 single point with band energies (12 atoms, 48 k-points, bands at 4 k-points): 36 s on 16 vCPUs (AMD EPYC).", "Our DFT code, r²SCAN single point with band energies (12 atoms, 160 k-points, bands at 4 k-points): 8 s on 4 vCPUs (AMD EPYC).", "Our DFT code, r²SCAN DFPT Γ-point phonons, permittivity and Born charges with their ground state (12 atoms, 72 k-points, further k-points of its own for the field's response): 18 s on 16 vCPUs (AMD EPYC).", "pydefect, finite-size charge corrections, 31 runs: 1 to 3 s each on 4 vCPUs, summing to 71 s.", "Its runs, timed or not, include those on the perfect crystal, and the semilocal search for the defect's structures."]}}